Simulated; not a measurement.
{"formula": "Sr2LaAu3", "space_group": "Cmmm", "property": "electric field gradients and quadrupole couplings", "method": {"name": "r²SCAN", "program": "dft", "known_error": "In our tests on 74 crystals, 83 quadrupole couplings of various elements lay typically 10% from the measured ones, and within 25% four times in five, though small ones can be far off."}, "notes": ["Spin–orbit coupling is left out, which can move the gradients at and beside Au. In our tests it moved some heavy elements' by next to nothing, and Bi's in Bi₂Se₃ by over half."], "caution": "Some of these results are doubtful; see the notes after them.", "values": {"sites": null}, "structure": {"cell": {"a": 5.362, "b": 16.165, "c": 7.606}, "sites": [["Sr", "2a", 0, 0, 0], ["Sr", "2d", 0, 0, 0.5], ["Sr", "4i", 0, 0.333, 0], ["La", "4j", 0, 0.3369, 0.5], ["Au", "4l", 0, 0.5, 0.2563], ["Au", "8n", 0, 0.1737, 0.2738]], "relaxed_in": "r²SCAN", "starting_structure": "a calculated one from the Alexandria database"}, "ground_state": {"method": "r²SCAN", "program": "dft", "energy_above_hull_meV_per_atom": 44, "magnetic_order": "none"}, "notes_on_the_results": {"notes": ["The gradients are for atoms at rest. Vzz is the tensor's principal value of largest size, in 10²¹ V/m², and η its asymmetry. C_Q is the size of eQVzz/h, for ¹⁹⁷Au, which has spin 3/2 and Q = +547 mb (Stone, IAEA, INDC(NDS)-0833, 2021). A site's number counts its element's sites in the structure's order. None is given as a value, since a gradient at Au didn't settle.", "The gradient at Au1 didn't settle, since its Vzz of about −2.74 changes by 1.01 on a coarser mesh of k-points.", "The gradient at Au2 didn't settle, since its Vzz of about −2.35 changes by 1.02 on a coarser mesh of k-points.", "Vzz at other sites: Sr1 +1.57, Sr2 −0.54, Sr3 −1.35 (with η = 0.84, so of unsure sign), La +1.17 (with η = 0.85, so of unsure sign).", "At another element's site that isn't called unsure, a coarser mesh of k-points may change the gradient by up to a quarter, or by 0.04 × 10²¹ V/m² where it is small."]}, "run_times": {"this_property": ["r²SCAN single point with electric field gradients, 2 runs (12 atoms, 800 eV cutoff): 31 s (270 k-points) and 60 s (560 k-points) on 16 vCPUs (AMD EPYC)."]}}